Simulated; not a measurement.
{"formula": "Rb2CeCu3F12", "space_group": "Cm", "property": "magnetic ground state among collinear orders", "method": {"name": "r²SCAN", "program": "dft", "known_error": "On insulators without a U in our tests, it told rightly whether a magnet has a net moment or is an antiferromagnet in 124 of 135, missed measured ordered moments by 0.4 μB on average, and gave an order to 9 of 22 that really have none. Its competing phases and elements may have used any of our builds. Put on one zero, their energies agreed within 0.13 meV per atom in nine of ten, but about one magnetic run in fifty ended in another state."}, "notes": ["The moments are spins alone, and a site's is that within a sphere whose radius is about 0.4 of its atom's shortest bond.", "A label such as Cu2 counts that element's sites, in the structure's order."], "caution": "Some of these results are doubtful; see the notes after them.", "values": {"magnetic_order": "ferrimagnetic", "kind_of_order_is_decided_in_this_method": true, "net_moment_μB_per_formula_unit": 1.0, "magnetisation_T": 0.04, "site_moments_μB": {"Cu2": 0.76, "Cu1": -0.74, "F4": 0.09, "F1": 0.1}, "list_of_orders": [{"order": "the ground state's order (spins opposed in 2/3 of the Cu–Cu pairs at 3.59 Å, 2/3 at 6.21 Å and 2/3 at 6.76 Å)", "energy_meV_per_magnetic_atom": -33}, {"order": "spins opposed in 2/3 of the Cu–Cu pairs at 3.59 Å, 2/3 at 6.21 Å and 1/3 at 6.76 Å", "energy_meV_per_magnetic_atom": -33}, {"order": "spins opposed in 2/3 of the Cu–Cu pairs at 3.59 Å, 1/3 at 6.21 Å and 2/3 at 6.76 Å", "energy_meV_per_magnetic_atom": -32}, {"order": "spins opposed in 2/3 of the Cu–Cu pairs at 3.59 Å, 1/3 at 6.21 Å and 1/3 at 6.76 Å", "energy_meV_per_magnetic_atom": -32}, {"order": "parallel spins", "energy_meV_per_magnetic_atom": 0}]}, "structure": {"cell": {"a": 12.478, "b": 7.15, "c": 7.718, "beta": 122.8}, "sites": [["Rb", "2a", 0, 0, 0], ["Rb", "2a", 0.2177, 0, 0.6575], ["Ce", "2a", 0.5937, 0, 0.8506], ["Cu", "2a", 0.577, 0, 0.3353], ["Cu", "4b", 0.3245, 0.2503, 0.322], ["F", "2a", 0.2771, 0, 0.328], ["F", "2a", 0.4845, 0, 0.9964], ["F", "2a", 0.6913, 0, 0.6879], ["F", "2a", 0.8215, 0, 0.2222], ["F", "4b", 0.182, 0.3071, 0.337], ["F", "4b", 0.1878, 0.2281, 0.9632], ["F", "4b", 0.4437, 0.2094, 0.6649], ["F", "4b", 0.4746, 0.2004, 0.3292]], "relaxed_in": "r²SCAN", "starting_structure": "a calculated one from the Alexandria database"}, "ground_state": {"method": "r²SCAN", "program": "dft", "energy_above_hull_meV_per_atom": 47}, "notes_on_the_results": {"notes": ["By their coarse meshes of k-points, the list's energies can be several meV off.", "The crystal's relaxation began in space group R-3m with 18 atoms in the primitive cell, and didn't keep that symmetry.", "Spins are opposed in all of the Cu1–Cu2 pairs at 3.58 Å and in all at 3.62 Å. The pairs that F bridges at over 140° are Cu–F–Cu at 3.58 Å (142°), 2/3 opposed; and Cu–F–Cu at 3.62 Å (146°), all opposed.", "This is the lowest state found from eight collinear starts. The list's distances and energies, per Cu, are from rougher runs with fewer k-points, on the structure to which parallel spins first relaxed. With the two compared states relaxed and with the full k-points, this state lies 44 meV per Cu below parallel spins. The list leaves out further states, from −17.3 up.", "Parallel spins gain 14.6 meV per Cu by a distortion that changes the crystal's symmetry, to which an opposed order led, and the comparison allows for that.", "Without a U, the gap in r²SCAN of a compound with moments on an open d shell can be several times too narrow."]}}